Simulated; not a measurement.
{"formula": "Ba2NiRuO6", "space_group": "Fm-3m", "property": "magnetic ordering temperature, exchange couplings and magnons", "method": {"name": "r²SCAN linear response, with a classical Monte Carlo", "program": "The DFT code and UppASD 6.0.2"}, "notes": ["These values belong to the calculated collinear order, which may well not be the real one, and another order would have others.", "The spins are turned slightly, with all the electrons free to relax, and the energy is mapped on E = −Σ J e·e over pairs of unit vectors, so a positive J favours parallel spins.", "The response leaves out the U with which the crystal was relaxed.", "The model leaves out anisotropy, which can hold a collinear order against a small gain.", "The Curie–Weiss temperature is much rougher than an ordering temperature, and can have the wrong sign where couplings compete.", "A coupling's neighbours are the number of such pairs that an atom of its first site has, on average.", "The remaining notes are on the crystal's structure and ground state.", "r²SCAN+U can choose the wrong magnetic order, or give one to a crystal that really has none."], "caution": "Some of these results are doubtful; see the notes after them.", "values": {"curie_temperature_K": null, "mean_field_temperature_K": null, "curie_weiss_temperature_K": 181, "model_keeps_the_order": false, "magnon_bandwidth_meV": null, "mean_spins_with_what_they_induce_μB": {"Ni": 1.98, "Ru": 2.02}, "chief_couplings": [{"pair": "Ni–Ru", "distance_Å": 4.01, "neighbours": 6, "J_meV": 9.3}, {"pair": "Ni–Ru", "distance_Å": 6.95, "neighbours": 8, "J_meV": -0.27}, {"pair": "Ni–Ni", "distance_Å": 5.67, "neighbours": 12, "J_meV": -1.3}, {"pair": "Ni–Ni", "distance_Å": 8.02, "neighbours": 6, "J_meV": -7.1}, {"pair": "Ru–Ru", "distance_Å": 5.67, "neighbours": 12, "J_meV": 2.1}, {"pair": "Ru–Ru", "distance_Å": 8.02, "neighbours": 6, "J_meV": 3.0}]}, "structure": {"cell": {"a": 8.025}, "sites": [["Ba", "8c", 0.25, 0.25, 0.25], ["Ni", "4a", 0, 0, 0], ["Ru", "4b", 0.5, 0.5, 0.5], ["O", "24e", 0.2597, 0, 0]], "relaxed_in": "r²SCAN+U (U = 2.4 eV on Ni)", "starting_structure": "a calculated one from the Alexandria database"}, "ground_state": {"method": "r²SCAN+U", "program": "dft", "energy_above_hull_meV_per_atom": 21, "magnetic_order": "ferromagnetic"}, "notes_on_the_results": {"notes": ["An oxide or a halide without a gap is often a false metal, whose couplings can be far from the real crystal's.", "In this calculation it is a metal. The moment on O (0.14 μB) counts as induced, and not as a spin. Induced moments are by Hirshfeld's partitioning.", "All of one atom's couplings add up to: Ni −3.08, Ru +94.6 meV. The model fades them out between 12 and 24 Å, and each sum is of the faded ones, though the chief couplings are given whole.", "Cooled in UppASD, the model ends in a spiral or canted state, 5.2 meV per spin below this order. That gain is 18.5% of the cooled state's energy. In that state the Ni–Ru pairs at 4.01 Å that are parallel in this order have a mean cosine of +0.55, and the Ni–Ni pairs at 8.02 Å that are parallel in this order have a mean cosine of −0.40.", "In a classical Monte Carlo (UppASD) the cooled state orders at 172 K, against 249 K in mean field. Since that state isn't the collinear order that was calculated, neither of its temperatures is given as a value. Couplings from small turns may not hold so far from the calculated order, so they suggest only that turning some spins would lower it.", "The response is on a k-mesh of 729 points, with a smearing of 0.1 eV.", "A metal's distant couplings converge slowly. In our test on 142 metals of up to 16 atoms, by the force theorem, a k-mesh 1.5 times as fine, with the couplings faded out by 36 Å, changed the mean-field temperature by a median 1%. It changed those stiffnesses and magnon speeds that we would give as values by a median 3%, and one in ten by over 14%, and it reversed the order's stability against small turns in 9 of the metals.", "The remaining notes are on the crystal's structure and ground state.", "Learned potentials relaxed some other structures of this formula and put them higher, and DFT didn't calculate them, so one may still be lower.", "The Ru ions lie on a symmetry axis and, by a rough count from the net moment, may have their d level partly filled. Uniform strains that split it led to no clearly lower state, but no run started from a Jahn–Teller distortion that alternates from ion to ion. So r²SCAN+U could have missed a gap that needs such a distortion, or an order of the orbitals or charges.", "The crystal comes out as a metal with its U, which suits insulators: a U favours moments, and an order of charges or orbitals that would open a gap can be missed.", "The ground state leaves out spin–orbit coupling, which is strong on Ru, and can change or remove the moments, and with them the order and any gap."]}, "run_times": {"this_property": ["r²SCAN single point (10 atoms, 5×5×5 k-mesh, spin-polarised, light settings): 14 s on 4 vCPUs (Intel Xeon).", "r²SCAN single point with exchange couplings (10 atoms, 9×9×9 k-mesh, spin-polarised): 14 min on 4 vCPUs (Intel Xeon).", "UppASD, classical Heisenberg Monte Carlo temperature scan with the model's ground state (2 spins and 894 couplings per cell, supercells of some thousands of spins): 4.6 min on 2 vCPUs (AMD EPYC).", "Together these used 66 vCPU-minutes."]}}